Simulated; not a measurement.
{"formula": "Rb2MgH4", "space_group": "Pnma", "property": "shifts of the vibrations at Γ with pressure", "method": {"name": "harmonic modes at Γ, from force constants by perturbation theory in r²SCAN, in cells with 2% less and more volume, with the shape and atoms relaxed", "program": "The DFT code, with our own scripts for the modes and their slopes", "known_error": "In our tests on 14 insulators without moments, half of 62 measured slopes, all under 10 cm⁻¹ per GPa, were met within 0.4, and nine in ten within 1.1."}, "notes": ["A Grüneisen parameter is −d ln ν/d ln V, and a slope is that times the frequency over the bulk modulus, both at zero pressure and 0 K.", "Under 50 cm⁻¹ neither a Grüneisen parameter nor a slope counts as a value, since a small error in the forces can change them much.", "In our tests, two codes' Grüneisen parameters differed by up to 0.15 for lines above 170 cm⁻¹, and mostly by up to 0.4 for those from 90 to 150, and none under 90 was compared. For a line near 90 cm⁻¹ that pressure softens fast, they were −5.9 and −4.4.", "Polar modes are taken at their transverse frequencies.", "The remaining notes are on the crystal's structure and ground state.", "The gap in r²SCAN is typically 20 to 30% too narrow, by our tests."], "caution": "Some of these results are doubtful; see the notes after them.", "structure": {"cell": {"a": 8.136, "b": 6.319, "c": 11.138}, "sites": [["Rb", "4c", 0.009, 0.25, 0.1979], ["Rb", "4c", 0.3462, 0.25, 0.9151], ["Mg", "4c", 0.2762, 0.25, 0.5794], ["H", "4c", 0.188, 0.25, 0.4259], ["H", "4c", 0.5013, 0.25, 0.5801], ["H", "8d", 0.1935, 0.0126, 0.6534]], "relaxed_in": "r²SCAN", "starting_structure": "a calculated one from the Materials Project"}, "values": {"highest_mode_slope_cm-1_per_GPa": 40.1, "highest_mode_gruneisen_parameter": 0.39, "least_gruneisen_parameter_of_modes_from_50_cm-1": 0.09, "modes": [{"frequency_cm-1": 22, "symmetry": "Au", "allowed_in": "neither Raman nor infrared", "gruneisen_parameter": null, "slope_cm-1_per_GPa": null, "kinetic_energy_and_motion": "Rb 81%"}, {"frequency_cm-1": 39, "symmetry": "Ag", "allowed_in": "Raman", "gruneisen_parameter": null, "slope_cm-1_per_GPa": null, "kinetic_energy_and_motion": "Rb 95%"}, {"frequency_cm-1": 41, "symmetry": "B1u", "allowed_in": "infrared", "gruneisen_parameter": null, "slope_cm-1_per_GPa": null, "kinetic_energy_and_motion": "Rb 88%"}, {"frequency_cm-1": 42, "symmetry": "B3g", "allowed_in": "Raman", "gruneisen_parameter": null, "slope_cm-1_per_GPa": null, "kinetic_energy_and_motion": "Rb 95%"}, {"frequency_cm-1": 45, "symmetry": "B3u", "allowed_in": "infrared", "gruneisen_parameter": null, "slope_cm-1_per_GPa": null, "kinetic_energy_and_motion": "Rb 100%"}, {"frequency_cm-1": 46, "symmetry": "B1g", "allowed_in": "Raman", "gruneisen_parameter": null, "slope_cm-1_per_GPa": null, "kinetic_energy_and_motion": "Rb 92%"}, {"frequency_cm-1": 47, "symmetry": "Au", "allowed_in": "neither Raman nor infrared", "gruneisen_parameter": null, "slope_cm-1_per_GPa": null, "kinetic_energy_and_motion": "Rb 96%"}, {"frequency_cm-1": 47, "symmetry": "B2g", "allowed_in": "Raman", "gruneisen_parameter": null, "slope_cm-1_per_GPa": null, "kinetic_energy_and_motion": "Rb 99%"}, {"frequency_cm-1": 54, "symmetry": "B1g", "allowed_in": "Raman", "gruneisen_parameter": 2.2, "slope_cm-1_per_GPa": 8.7, "kinetic_energy_and_motion": "Rb 94%"}, {"frequency_cm-1": 57, "symmetry": "Ag", "allowed_in": "Raman", "gruneisen_parameter": 1.4, "slope_cm-1_per_GPa": 6.0, "kinetic_energy_and_motion": "Rb 96%"}, {"frequency_cm-1": 58, "symmetry": "B3g", "allowed_in": "Raman", "gruneisen_parameter": 1.8, "slope_cm-1_per_GPa": 7.6, "kinetic_energy_and_motion": "Rb 98%"}, {"frequency_cm-1": 58, "symmetry": "B2g", "allowed_in": "Raman", "gruneisen_parameter": 0.9, "slope_cm-1_per_GPa": 3.7, "kinetic_energy_and_motion": "Rb 95%"}, {"frequency_cm-1": 59, "symmetry": "Ag", "allowed_in": "Raman", "gruneisen_parameter": 1.8, "slope_cm-1_per_GPa": 7.8, "kinetic_energy_and_motion": "Rb 96%"}, {"frequency_cm-1": 62, "symmetry": "B1u", "allowed_in": "infrared", "gruneisen_parameter": 1.3, "slope_cm-1_per_GPa": 5.9, "kinetic_energy_and_motion": "Rb 92%"}, {"frequency_cm-1": 63, "symmetry": "B2u", "allowed_in": "infrared", "gruneisen_parameter": 3.9, "slope_cm-1_per_GPa": 18.1, "kinetic_energy_and_motion": "Rb 94%"}, {"frequency_cm-1": 68, "symmetry": "Ag", "allowed_in": "Raman", "gruneisen_parameter": 1.3, "slope_cm-1_per_GPa": 6.4, "kinetic_energy_and_motion": "Rb 94%"}, {"frequency_cm-1": 73, "symmetry": "B3u", "allowed_in": "infrared", "gruneisen_parameter": 1.5, "slope_cm-1_per_GPa": 7.9, "kinetic_energy_and_motion": "Rb 99%"}, {"frequency_cm-1": 75, "symmetry": "B3u", "allowed_in": "infrared", "gruneisen_parameter": 1.7, "slope_cm-1_per_GPa": 9.5, "kinetic_energy_and_motion": "Rb 99%"}, {"frequency_cm-1": 80, "symmetry": "B2g", "allowed_in": "Raman", "gruneisen_parameter": 1.1, "slope_cm-1_per_GPa": 6.3, "kinetic_energy_and_motion": "Rb 98%"}, {"frequency_cm-1": 86, "symmetry": "B2u", "allowed_in": "infrared", "gruneisen_parameter": 3.8, "slope_cm-1_per_GPa": 24.2, "kinetic_energy_and_motion": "Mg 46%, H 39%; shifts MgH₄ groups"}, {"frequency_cm-1": 87, "symmetry": "B2g", "allowed_in": "Raman", "gruneisen_parameter": 0.9, "slope_cm-1_per_GPa": 5.8, "kinetic_energy_and_motion": "Rb 95%"}, {"frequency_cm-1": 94, "symmetry": "B1u", "allowed_in": "infrared", "gruneisen_parameter": 1.1, "slope_cm-1_per_GPa": 7.8, "kinetic_energy_and_motion": "Rb 100%"}, {"frequency_cm-1": 108, "symmetry": "Au", "allowed_in": "neither Raman nor infrared", "gruneisen_parameter": 3.1, "slope_cm-1_per_GPa": 24.5, "kinetic_energy_and_motion": "Mg 56%, H 26%, Rb 19%; shifts MgH₄ groups"}, {"frequency_cm-1": 134, "symmetry": "B1g", "allowed_in": "Raman", "gruneisen_parameter": 1.3, "slope_cm-1_per_GPa": 12.8, "kinetic_energy_and_motion": "Mg 73%; shifts MgH₄ groups"}, {"frequency_cm-1": 138, "symmetry": "B3g", "allowed_in": "Raman", "gruneisen_parameter": 1.0, "slope_cm-1_per_GPa": 10.1, "kinetic_energy_and_motion": "Mg 76%, H 23%; shifts MgH₄ groups"}, {"frequency_cm-1": 142, "symmetry": "B1u", "allowed_in": "infrared", "gruneisen_parameter": 2.0, "slope_cm-1_per_GPa": 21.3, "kinetic_energy_and_motion": "Mg 68%, Rb 20%; shifts MgH₄ groups"}, {"frequency_cm-1": 145, "symmetry": "Ag", "allowed_in": "Raman", "gruneisen_parameter": 1.9, "slope_cm-1_per_GPa": 20.3, "kinetic_energy_and_motion": "Mg 79%; shifts MgH₄ groups"}, {"frequency_cm-1": 147, "symmetry": "B3g", "allowed_in": "Raman", "gruneisen_parameter": 3.4, "slope_cm-1_per_GPa": 37.0, "kinetic_energy_and_motion": "H 86%; turns MgH₄ groups"}, {"frequency_cm-1": 158, "symmetry": "B2g", "allowed_in": "Raman", "gruneisen_parameter": 1.4, "slope_cm-1_per_GPa": 15.7, "kinetic_energy_and_motion": "Mg 84%; shifts MgH₄ groups"}, {"frequency_cm-1": 161, "symmetry": "B1u", "allowed_in": "infrared", "gruneisen_parameter": 1.8, "slope_cm-1_per_GPa": 20.9, "kinetic_energy_and_motion": "Mg 75%; shifts MgH₄ groups"}, {"frequency_cm-1": 162, "symmetry": "B3u", "allowed_in": "infrared", "gruneisen_parameter": 1.5, "slope_cm-1_per_GPa": 17.9, "kinetic_energy_and_motion": "Mg 83%; shifts MgH₄ groups"}, {"frequency_cm-1": 168, "symmetry": "B3u", "allowed_in": "infrared", "gruneisen_parameter": 1.1, "slope_cm-1_per_GPa": 14.3, "kinetic_energy_and_motion": "Mg 85%; shifts MgH₄ groups"}, {"frequency_cm-1": 168, "symmetry": "Ag", "allowed_in": "Raman", "gruneisen_parameter": 1.4, "slope_cm-1_per_GPa": 17.0, "kinetic_energy_and_motion": "Mg 80%; shifts MgH₄ groups"}, {"frequency_cm-1": 169, "symmetry": "B2g", "allowed_in": "Raman", "gruneisen_parameter": 1.2, "slope_cm-1_per_GPa": 15.2, "kinetic_energy_and_motion": "Mg 85%; shifts MgH₄ groups"}, {"frequency_cm-1": 191, "symmetry": "B2u", "allowed_in": "infrared", "gruneisen_parameter": 1.96, "slope_cm-1_per_GPa": 27.6, "kinetic_energy_and_motion": "H 75%, Mg 21%; turns MgH₄ groups"}, {"frequency_cm-1": 206, "symmetry": "Au", "allowed_in": "neither Raman nor infrared", "gruneisen_parameter": 2.07, "slope_cm-1_per_GPa": 31.4, "kinetic_energy_and_motion": "H 78%, Mg 17%; turns MgH₄ groups"}, {"frequency_cm-1": 235, "symmetry": "B1g", "allowed_in": "Raman", "gruneisen_parameter": 1.55, "slope_cm-1_per_GPa": 26.7, "kinetic_energy_and_motion": "H 95%; turns MgH₄ groups"}, {"frequency_cm-1": 268, "symmetry": "B2u", "allowed_in": "infrared", "gruneisen_parameter": 1.66, "slope_cm-1_per_GPa": 32.8, "kinetic_energy_and_motion": "H 93%; turns MgH₄ groups"}, {"frequency_cm-1": 287, "symmetry": "Ag", "allowed_in": "Raman", "gruneisen_parameter": 1.3, "slope_cm-1_per_GPa": 27.5, "kinetic_energy_and_motion": "H 91%; turns MgH₄ groups"}, {"frequency_cm-1": 288, "symmetry": "Au", "allowed_in": "neither Raman nor infrared", "gruneisen_parameter": 0.99, "slope_cm-1_per_GPa": 20.9, "kinetic_energy_and_motion": "H 96%; turns MgH₄ groups"}, {"frequency_cm-1": 299, "symmetry": "B1u", "allowed_in": "infrared", "gruneisen_parameter": 1.25, "slope_cm-1_per_GPa": 27.5, "kinetic_energy_and_motion": "H 96%; turns MgH₄ groups"}, {"frequency_cm-1": 313, "symmetry": "B3g", "allowed_in": "Raman", "gruneisen_parameter": 1.52, "slope_cm-1_per_GPa": 35.1, "kinetic_energy_and_motion": "H 99%; turns MgH₄ groups"}, {"frequency_cm-1": 330, "symmetry": "B3u", "allowed_in": "infrared", "gruneisen_parameter": 1.02, "slope_cm-1_per_GPa": 24.8, "kinetic_energy_and_motion": "H 99%; turns MgH₄ groups"}, {"frequency_cm-1": 331, "symmetry": "B2g", "allowed_in": "Raman", "gruneisen_parameter": 1.19, "slope_cm-1_per_GPa": 29.1, "kinetic_energy_and_motion": "H 97%; turns MgH₄ groups"}, {"frequency_cm-1": 350, "symmetry": "B1g", "allowed_in": "Raman", "gruneisen_parameter": 1.37, "slope_cm-1_per_GPa": 35.3, "kinetic_energy_and_motion": "H 99%; turns MgH₄ groups"}, {"frequency_cm-1": 535, "symmetry": "B2u", "allowed_in": "infrared", "gruneisen_parameter": 0.5, "slope_cm-1_per_GPa": 19.8, "kinetic_energy_and_motion": "H 91%; bends MgH₄ groups"}, {"frequency_cm-1": 544, "symmetry": "B1u", "allowed_in": "infrared", "gruneisen_parameter": 0.09, "slope_cm-1_per_GPa": 3.5, "kinetic_energy_and_motion": "H 88%; bends MgH₄ groups"}, {"frequency_cm-1": 556, "symmetry": "Au", "allowed_in": "neither Raman nor infrared", "gruneisen_parameter": 0.54, "slope_cm-1_per_GPa": 22.3, "kinetic_energy_and_motion": "H 94%; bends MgH₄ groups"}, {"frequency_cm-1": 567, "symmetry": "Ag", "allowed_in": "Raman", "gruneisen_parameter": 0.36, "slope_cm-1_per_GPa": 15.2, "kinetic_energy_and_motion": "H 97%; bends MgH₄ groups"}, {"frequency_cm-1": 574, "symmetry": "Au", "allowed_in": "neither Raman nor infrared", "gruneisen_parameter": 0.36, "slope_cm-1_per_GPa": 15.4, "kinetic_energy_and_motion": "H 96%; bends MgH₄ groups"}, {"frequency_cm-1": 591, "symmetry": "B3u", "allowed_in": "infrared", "gruneisen_parameter": 0.31, "slope_cm-1_per_GPa": 13.3, "kinetic_energy_and_motion": "H 95%; bends MgH₄ groups"}, {"frequency_cm-1": 591, "symmetry": "B2u", "allowed_in": "infrared", "gruneisen_parameter": 0.39, "slope_cm-1_per_GPa": 16.9, "kinetic_energy_and_motion": "H 98%; bends MgH₄ groups"}, {"frequency_cm-1": 599, "symmetry": "B1g", "allowed_in": "Raman", "gruneisen_parameter": 0.41, "slope_cm-1_per_GPa": 17.9, "kinetic_energy_and_motion": "H 100%; bends MgH₄ groups"}, {"frequency_cm-1": 603, "symmetry": "B2g", "allowed_in": "Raman", "gruneisen_parameter": 0.31, "slope_cm-1_per_GPa": 13.8, "kinetic_energy_and_motion": "H 97%; bends MgH₄ groups"}, {"frequency_cm-1": 605, "symmetry": "B1u", "allowed_in": "infrared", "gruneisen_parameter": 0.31, "slope_cm-1_per_GPa": 13.8, "kinetic_energy_and_motion": "H 95%; bends MgH₄ groups"}, {"frequency_cm-1": 617, "symmetry": "B3g", "allowed_in": "Raman", "gruneisen_parameter": 0.36, "slope_cm-1_per_GPa": 16.5, "kinetic_energy_and_motion": "H 98%; bends MgH₄ groups"}, {"frequency_cm-1": 618, "symmetry": "B3u", "allowed_in": "infrared", "gruneisen_parameter": 0.49, "slope_cm-1_per_GPa": 22.5, "kinetic_energy_and_motion": "H 97%; bends MgH₄ groups"}, {"frequency_cm-1": 625, "symmetry": "B1g", "allowed_in": "Raman", "gruneisen_parameter": 0.21, "slope_cm-1_per_GPa": 9.7, "kinetic_energy_and_motion": "H 92%; bends MgH₄ groups"}, {"frequency_cm-1": 629, "symmetry": "B3g", "allowed_in": "Raman", "gruneisen_parameter": 0.26, "slope_cm-1_per_GPa": 12.2, "kinetic_energy_and_motion": "H 94%; bends MgH₄ groups"}, {"frequency_cm-1": 632, "symmetry": "Ag", "allowed_in": "Raman", "gruneisen_parameter": 0.26, "slope_cm-1_per_GPa": 12.1, "kinetic_energy_and_motion": "H 95%; bends MgH₄ groups"}, {"frequency_cm-1": 667, "symmetry": "B2g", "allowed_in": "Raman", "gruneisen_parameter": 0.25, "slope_cm-1_per_GPa": 12.4, "kinetic_energy_and_motion": "H 97%; bends MgH₄ groups"}, {"frequency_cm-1": 689, "symmetry": "Ag", "allowed_in": "Raman", "gruneisen_parameter": 0.38, "slope_cm-1_per_GPa": 19.1, "kinetic_energy_and_motion": "H 95%; bends MgH₄ groups"}, {"frequency_cm-1": 691, "symmetry": "B1u", "allowed_in": "infrared", "gruneisen_parameter": 0.49, "slope_cm-1_per_GPa": 24.9, "kinetic_energy_and_motion": "H 98%; bends MgH₄ groups"}, {"frequency_cm-1": 708, "symmetry": "B3u", "allowed_in": "infrared", "gruneisen_parameter": 0.2, "slope_cm-1_per_GPa": 10.3, "kinetic_energy_and_motion": "H 96%; bends MgH₄ groups"}, {"frequency_cm-1": 743, "symmetry": "B2g", "allowed_in": "Raman", "gruneisen_parameter": 0.43, "slope_cm-1_per_GPa": 23.5, "kinetic_energy_and_motion": "H 96%; bends MgH₄ groups"}, {"frequency_cm-1": 1217, "symmetry": "Ag", "allowed_in": "Raman", "gruneisen_parameter": 0.74, "slope_cm-1_per_GPa": 66.0, "kinetic_energy_and_motion": "H 97%; stretches Mg–H antisymmetrically"}, {"frequency_cm-1": 1232, "symmetry": "B2g", "allowed_in": "Raman", "gruneisen_parameter": 0.72, "slope_cm-1_per_GPa": 65.1, "kinetic_energy_and_motion": "H 97%; stretches Mg–H antisymmetrically"}, {"frequency_cm-1": 1235, "symmetry": "B1u", "allowed_in": "infrared", "gruneisen_parameter": 0.71, "slope_cm-1_per_GPa": 65.0, "kinetic_energy_and_motion": "H 97%; stretches Mg–H antisymmetrically"}, {"frequency_cm-1": 1256, "symmetry": "B1g", "allowed_in": "Raman", "gruneisen_parameter": 0.63, "slope_cm-1_per_GPa": 58.7, "kinetic_energy_and_motion": "H 97%; stretches Mg–H antisymmetrically"}, {"frequency_cm-1": 1257, "symmetry": "Au", "allowed_in": "neither Raman nor infrared", "gruneisen_parameter": 0.63, "slope_cm-1_per_GPa": 58.7, "kinetic_energy_and_motion": "H 97%; stretches Mg–H antisymmetrically"}, {"frequency_cm-1": 1257, "symmetry": "B2u", "allowed_in": "infrared", "gruneisen_parameter": 0.63, "slope_cm-1_per_GPa": 58.5, "kinetic_energy_and_motion": "H 97%; stretches Mg–H antisymmetrically"}, {"frequency_cm-1": 1257, "symmetry": "B3g", "allowed_in": "Raman", "gruneisen_parameter": 0.63, "slope_cm-1_per_GPa": 58.7, "kinetic_energy_and_motion": "H 97%; stretches Mg–H antisymmetrically"}, {"frequency_cm-1": 1268, "symmetry": "B3u", "allowed_in": "infrared", "gruneisen_parameter": 0.61, "slope_cm-1_per_GPa": 57.2, "kinetic_energy_and_motion": "H 97%; stretches Mg–H antisymmetrically"}, {"frequency_cm-1": 1286, "symmetry": "Ag", "allowed_in": "Raman", "gruneisen_parameter": 0.4, "slope_cm-1_per_GPa": 37.6, "kinetic_energy_and_motion": "H 97%; stretches Mg–H antisymmetrically"}, {"frequency_cm-1": 1296, "symmetry": "B2g", "allowed_in": "Raman", "gruneisen_parameter": 0.39, "slope_cm-1_per_GPa": 37.2, "kinetic_energy_and_motion": "H 97%; stretches Mg–H antisymmetrically"}, {"frequency_cm-1": 1296, "symmetry": "B1u", "allowed_in": "infrared", "gruneisen_parameter": 0.45, "slope_cm-1_per_GPa": 42.7, "kinetic_energy_and_motion": "H 97%; stretches Mg–H antisymmetrically"}, {"frequency_cm-1": 1301, "symmetry": "B3u", "allowed_in": "infrared", "gruneisen_parameter": 0.47, "slope_cm-1_per_GPa": 45.2, "kinetic_energy_and_motion": "H 97%; stretches Mg–H antisymmetrically"}, {"frequency_cm-1": 1371, "symmetry": "Ag", "allowed_in": "Raman", "gruneisen_parameter": 0.44, "slope_cm-1_per_GPa": 44.5, "kinetic_energy_and_motion": "H 100%; stretches Mg–H symmetrically"}, {"frequency_cm-1": 1376, "symmetry": "B2g", "allowed_in": "Raman", "gruneisen_parameter": 0.46, "slope_cm-1_per_GPa": 46.3, "kinetic_energy_and_motion": "H 100%; stretches Mg–H symmetrically"}, {"frequency_cm-1": 1378, "symmetry": "B3u", "allowed_in": "infrared", "gruneisen_parameter": 0.41, "slope_cm-1_per_GPa": 41.3, "kinetic_energy_and_motion": "H 100%; stretches Mg–H symmetrically"}, {"frequency_cm-1": 1379, "symmetry": "B1u", "allowed_in": "infrared", "gruneisen_parameter": 0.39, "slope_cm-1_per_GPa": 40.1, "kinetic_energy_and_motion": "H 100%; stretches Mg–H symmetrically"}], "bulk_modulus_GPa": 14, "percent_change_of_axes_for_1_percent_of_volume": {"a": 0.23, "b": 0.38, "c": 0.38}}, "ground_state": {"method": "r²SCAN", "program": "dft", "energy_above_hull_meV_per_atom": 27, "magnetic_order": "none"}, "notes_on_the_results": {"notes": ["The line at 22 cm⁻¹ would turn imaginary within the range of volume, so its slope holds only close to the relaxed crystal.", "In its harmonic spectrum, by frozen waves, a mode at Γ or on the zone's boundary is too soft, beside the calculation's noise, to be sure of its frequency or that it's real.", "The remaining notes are on the crystal's structure and ground state.", "The crystal lies 27 meV per atom above another structure of this formula, one built by analogy in space group I4/mmm."]}, "run_times": {"this_property": ["r²SCAN relaxation in a fixed cell, 6 runs (28 atoms, 72 k-points): from 13 s (2 steps) to 24 s (4 steps) on 16 vCPUs (AMD EPYC), summing to 1.9 min.", "r²SCAN DFPT Γ-point phonons with their ground state, 3 runs (28 atoms, 16 k-points): 39 to 71 s each on 16 vCPUs (Intel Xeon), summing to 2.9 min.", "Together these used 75 vCPU-minutes."]}}